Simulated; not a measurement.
{"formula": "Mn3Ni5", "space_group": "Cmmm", "property": "vacancy", "of": {"defect": "Mn vacancy", "site": ["Mn", "2a", 0, 0, 0], "charge": 0}, "method": {"name": "r²SCAN supercell, relaxed in a fixed cell", "program": "dft", "known_error": "In 25 pure metals the vacancy's energy was 0.3 eV from the measured one on average and up to 1.1 eV off; no alloy or metallic compound was checked, and of magnetic compounds only two oxides, whose O vacancies were 0.3 and 0.9 eV too high."}, "notes": ["It is in a ferrimagnetic supercell of 64 atoms that repeats every 10.1 Å.", "In the compound the chemical potential of Mn is at most its element's, and wherever it is lower, the vacancy costs less by as much.", "An element's sites are numbered in the order in which the structure lists them.", "The remaining notes are on the crystal's structure and ground state.", "r²SCAN can give a metal moments that are too large, or that the real one lacks, and can choose the wrong order.", "r²SCAN's large moments on Mn made several metals' volumes over 5% too large in our tests."], "values": {"formation_energy_with_its_atom_put_in_its_element_eV": 2.25, "the_same_with_no_atom_moved_eV": 2.36, "element_as": "antiferromagnetic δ-Mn (space group Im-3m, lower in r²SCAN than its usual form)", "change_of_net_moment_muB": 5.3}, "structure": {"cell": {"a": 7.121, "b": 7.219, "c": 3.577}, "sites": [["Mn", "2a", 0, 0, 0], ["Mn", "4j", 0, 0.2573, 0.5], ["Ni", "2b", 0.5, 0, 0], ["Ni", "4e", 0.25, 0.25, 0], ["Ni", "4h", 0.2513, 0, 0.5]], "relaxed_in": "r²SCAN", "starting_structure": "a calculated one from the Alexandria database"}, "ground_state": {"method": "r²SCAN", "program": "dft", "energy_above_hull_meV_per_atom": 29, "magnetic_order": "ferrimagnetic"}, "notes_on_the_results": {"notes": ["Of the sites that DFT relaxed, the cheapest is Mn1.", "Relaxing moves the nearest atoms: 8 Ni by under 0.01 Å; 4 Mn by 0.10 Å inwards.", "A learned potential (PET-OMat) gave DFT its first guesses, and found no other low minimum by pushing the atoms around this vacancy. Also relaxed: Mn2, 0.48 eV higher (its largest move is Mn's 0.12 Å). That comparison is only on the relaxation's coarser k-points."]}, "run_times": {"this_property": ["The learned potential PET-OMat, relaxations of a supercell with a vacancy (63 atoms, 2 defect positions): 37 s on 16 vCPUs (AMD EPYC).", "r²SCAN relaxation in a fixed cell, 3 runs (3×3×3 k-mesh, spin-polarised, 4 steps): from 69 s to 2.4 min (both of those: 63 atoms) on 16 vCPUs (Intel Xeon), summing to 4.7 min.", "r²SCAN single point, 4 runs (spin-polarised): from 26 s (8 atoms, 216 k-points) to 4.9 min (63 atoms, 3×3×3 k-mesh) on 4 vCPUs, summing to 8.2 min.", "r²SCAN single point (63 atoms, 192 k-points, spin-polarised): 3.8 min on 16 vCPUs (Intel Xeon).", "Together these used 3.0 vCPU-hours.", "Its runs, timed or not, include those on the perfect crystal, but not any shared ones behind its element's energy."]}}